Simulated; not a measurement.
{"formula": "SrPtN", "space_group": "P4_2/mmc", "property": "relaxed structure and formation energy", "method": {"name": "r²SCAN", "program": "our DFT code", "known_error": "On compounds other than oxides and halides in our tests, it missed measured formation enthalpies by 0.06 eV per atom and volumes by 1.6% on average. Its competing phases and elements may have used one too. Put on one zero, their energies agreed within 0.13 meV per atom in nine of ten, but about one magnetic run in fifty ended in another state."}, "notes": ["A learned potential took the relaxation's first steps, and DFT finished it. No distortion of lower symmetry was looked for, except any that an order of spins or orbitals brings, so the crystal may be unstable against one.", "The values with spin–orbit coupling rest on a further run, with no atom moved. All the others leave it out. In our tests on six compounds, our DFT code and VASP differed by 0.01 eV per atom on average in the coupling's effect on the formation energy.", "The hull is built from a list of measured and predicted phases of these elements, in the same method. Most of those were relaxed by a learned potential and then loosely by DFT, which in a few left the potential's cell as it was.", "In our tests the cohesive energies of 22 transition metals missed by 0.4 eV per atom on average, and a compound carries its elements' errors in proportion.", "The states at the Fermi level are averaged over about 0.1 eV.", "The formation energy is relative to fcc Sr (ferromagnetic in r²SCAN, unlike the real metal; the moments lower that metal by about 8 meV per Sr atom), fcc Pt and N₂ molecules.", "Our list of phases has no other structure of this formula, so none was compared."], "values": {"formation_energy_eV_per_atom": -0.825, "energy_above_hull_meV_per_atom": 0, "cohesive_energy_eV_per_atom": 4.91, "band_gap_eV": 0.0, "states_at_fermi_level_per_eV_per_atom": 0.29, "unenhanced_sommerfeld_coefficient_mJ_per_K2_per_mol_of_atoms": 0.68, "density_g_per_cm3": 8.74, "volume_Å3_per_atom": 18.78, "magnetic_order": "none", "formation_energy_with_spin_orbit_eV_per_atom": -0.808, "band_gap_with_spin_orbit_eV": 0.0, "states_at_fermi_level_with_spin_orbit_per_eV_per_atom": 0.29, "dimensions_of_bonding": 3, "is_polar": false, "nearest_neighbours_Å": {"Pt–N": 1.91, "Sr–N": 2.71}, "neighbours": {"Sr": "4 N at 2.71 Å and 8 Pt at 3.32 Å [SrN₄ tetrahedron, angles 90 to 120°]", "Pt": "2 N at 1.91 Å (180° apart) and 8 Sr at 3.32 Å", "N": "2 Pt at 1.91 Å (180° apart) and 4 Sr at 2.71 Å [NPt₂Sr₄ octahedron]"}, "shortest_distances_of_other_pairs_Å": {"Sr–Sr": 3.83, "Pt–Pt": 3.83}, "lowest_mixture_of_other_formulas": [{"formula": "SrN2", "space_group": "I4/mmm", "share_of_atoms": 0.5, "formation_energy_eV_per_atom": -0.654, "structure_is_from": "the Materials Project"}, {"formula": "SrPt2", "space_group": "Fd-3m", "share_of_atoms": 0.5, "formation_energy_eV_per_atom": -0.946, "structure_is_from": "the Materials Project"}], "energy_above_that_mixture_meV_per_atom": -24}, "structure": {"cell": {"a": 3.83, "c": 7.683}, "sites": [["Sr", "2e", 0, 0, 0.25], ["Pt", "2b", 0.5, 0.5, 0], ["N", "2c", 0, 0.5, 0]], "relaxed_in": "r²SCAN", "before_relaxation": {"source": "a calculated one from the Alexandria database", "space_group": "P4_2/mmc", "cell": {"a": 3.859, "c": 7.738}, "sites": [["Sr", "2e", 0, 0, 0.25], ["Pt", "2b", 0.5, 0.5, 0], ["N", "2c", 0, 0.5, 0]]}}, "notes_on_the_results": {"notes": ["Through its 4 N, Sr shares edges with 2 Sr, and corners with 8 Sr (Sr–N–Sr 90 to 180°). That count leaves out Pt.", "The relaxed crystal is itself among the listed phases, one from Alexandria.", "No lower state came from starting with parallel spins. The first, coarse run had moments, which died in the relaxation."]}, "run_times": {"relaxation_and_ground_state": ["The learned potential PET-MAD, first guess at the structure, which DFT may not use (6 atoms): 14 s on 4 vCPUs (AMD EPYC).", "Our DFT code, r²SCAN single point, 5 runs (6 atoms): from 6 s (294 k-points, light settings) to 15 s (810 k-points) on 4 vCPUs (AMD EPYC), summing to 49 s.", "Our DFT code, r²SCAN relaxation, 3 runs (6 atoms): from 7 s (810 k-points, 4 steps) to 12 s (384 k-points, spin-polarised, 5 steps) on 16 vCPUs (AMD EPYC), summing to 30 s.", "Our DFT code, r²SCAN single point with band energies (6 atoms, 384 k-points, bands at 175 k-points): 12 s on 4 vCPUs (AMD EPYC).", "Our DFT code, r²SCAN single point with density of states (6 atoms, 216 k-points, 1,728-point k-mesh for the density of states): 12 s on 4 vCPUs (AMD EPYC).", "Our DFT code, r²SCAN+SOC single point with density of states (6 atoms, 216 k-points, 1,728-point k-mesh for the density of states): 10 s on 16 vCPUs (AMD EPYC).", "Together these used 16 vCPU-minutes."]}}